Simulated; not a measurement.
{"formula": "Mg2AuGa8", "space_group": "P4/mmm", "property": "Bader charges", "method": {"name": "r²SCAN, with Bader's analysis of the density", "program": "our DFT code", "known_error": "In our tests on over 100 crystals, our DFT code's and VASP's mean charges of an element differed by 0.01 e in the median, and by about 0.3 e at most, in perchlorates, where our DFT code's match a calculation with all the electrons."}, "notes": ["Sites are numbered by element in the order of the structure's list, and are given only where an element's atoms differ by 0.05 e or more.", "A Bader charge is not an oxidation state: in a salt it's usually smaller, and in an alloy it also counts how the atoms share the space.", "Our own script averages the atoms' charges, and gives any maximum of the density on a bond between two like atoms of a non-metal or metalloid to those atoms.", "Electrons between the atoms, as in an electride, count as an atom's unless the density has a maximum there.", "The values leave out spin–orbit coupling."], "values": {"mean_charges_e": {"Mg": 1.57, "Au": -1.0, "Ga": -0.27}, "charges_of_unlike_sites_e": {"Ga1": -0.56, "Ga2": -0.55, "Ga3": 0.02}, "mean_basin_volumes_Å3": {"Mg": 6.3, "Au": 23.9, "Ga": 20.5}}, "structure": {"cell": {"a": 4.183, "c": 11.449}, "sites": [["Mg", "2g", 0, 0, 0.3268], ["Au", "1a", 0, 0, 0], ["Ga", "2e", 0, 0.5, 0.5], ["Ga", "2h", 0.5, 0.5, 0.3071], ["Ga", "4i", 0, 0.5, 0.1431]], "relaxed_in": "r²SCAN", "starting_structure": "a calculated one from the Alexandria database"}, "ground_state": {"method": "r²SCAN", "program": "our DFT code", "energy_above_hull_meV_per_atom": 119, "magnetic_order": "none"}, "run_times": {"this_property": ["Our DFT code, r²SCAN single point with Bader charges (11 atoms, 432 k-points): 24 s on 4 vCPUs (AMD EPYC)."]}}